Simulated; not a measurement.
{"material": "amorphous SiO₂/largely crystalline HfO₂ with an oxide layer of 50% V and 50% Y", "family": "dipole layers between amorphous silica and largely crystalline hafnia", "design": {"dopant": "V", "codopant": "Y", "share": 50}, "added_cations_1e14_per_cm2": {"V": 3.63, "Y": 3.63}, "method": "Learned potentials made this structure. NEP89 quenched the two films, and PET-MAD relaxed them, and then, with every mass set to 25 u, melted the middle of the stack at 5000 K, held it at 3200 K for 4.5 ps, cooled it to 1400 K in 9 ps and then to 100 K, and relaxed it. r²SCAN at 500 eV (PAW, Γ point, dipole correction) then relaxed it for up to 12 steps, towards 0.12 eV/Å. Atoms tagged 0 stayed where the potentials put them, and those tagged 2 moved as one body. The undoped stacks' and crystalline oxides' values were calculated beforehand in the DFT code, with the same PAW files. A threshold shift is the vacuum step of a blank, which is the same stack with a layer of HfO₂, less this stack's.", "check_against_measurements": "This method missed its check: for six elements, differences between mean shifts were 0.32 V off, where 0.25 was allowed and predicting no change gives 0.44. That supports a large change's direction, and not its size. The other quantities are unchecked. No measured shift was compared for V. Measured with Y alone, in other stacks: −0.14 V for 0.1 nm of its oxide, and −0.22 V for 0.7 nm (Zheng et al., IEEE Transactions on Electron Devices, 2022).", "limits": "There is no silicon channel, gate metal or fixed charge, and the layer was put at the interface by hand. The potentials have no explicit long-range electrostatics. PET-MAD's energies favour large dipoles more than r²SCAN's do, so it probably exaggerates differences between layers. The slab's free faces can set its gap. The melt's height is fixed by an assumed volume for each oxide, which the added thickness mostly repeats.", "note": "This is one small glass. Its step scatters from glass to glass by 0.6 to 1.2 V, depending on the layer, so only the mean of many is a prediction. A state's shares are as the DFT code divides it among the atoms, and another division would give other shares.", "zero_of_the_shifts": "The blank only adds HfO₂ to HfO₂, which should shift nothing, yet its vacuum step lies 0.26 ± 0.05 V from that of the stack with no layer, for an unknown cause. So the zero of these shifts is unsure by about that much, and those from the blank were mostly more negative than the measured ones. This layer's mean shift is negative from the blank and positive from the stack with no layer, so the calculation doesn't show which way it moves a threshold.", "threshold_shift_of_all_cells_V": {"mean": -0.261, "standard_error": 0.068, "cells": 127, "mean_from_the_stack_with_no_layer": 0.007}, "r2SCAN": {"vacuum_step_hafnia_less_silica_eV": 0.236, "slab_gap_eV": 1.718, "highest_filled_state_shares": {"Si": 0.0, "O": 0.95, "Hf": 0.05, "Y": 0.0, "V": 0.0}, "lowest_empty_state_shares": {"Si": 0.0, "O": 0.25, "Hf": 0.01, "Y": 0.02, "V": 0.72}, "threshold_shift_V": -1.484, "largest_force_left_eV_per_angstrom": 0.112, "dopants": {"V": {"effective_coordination_number": 3.92, "oxygen_bond_angstrom": 1.717, "share_of_its_oxygens_on_Si": 0.18, "share_of_its_oxygens_on_Hf": 0.59}, "Y": {"effective_coordination_number": 5.51, "oxygen_bond_angstrom": 2.296, "share_of_its_oxygens_on_Si": 0.29, "share_of_its_oxygens_on_Hf": 0.52}}, "Si_O_Si_bridges": 44, "oxygens_on_one_Si": 8, "O_O_bonds": 0}, "structure_from_the_learned_potentials": {"cell_angstrom": [10.5, 10.5, 30.0], "elements": "Si O O O O O O Si O Si O O Si O Si Si O O O O O O O Si O Si Si Si O Si O O Si O Si O O O Si Si O O O O O O Si Si O O O O O O Si Si O O O O O Si Si O O O O Si O Si O Si Hf O O Hf O O Hf Hf Hf O O Hf O O Hf O O O O O O Hf Hf O O Hf O O O O O O O O Hf O O Hf O O Hf Hf O O Hf O O O O O O Hf O Hf O O O Hf O O O Hf Hf Hf Hf O O O O O Hf Hf O O O O Y O O O O O V O Y O O Y V V O V O O Y O", "tags": "111010101010111010011001010101100011111010010110000111001101001101000001211112221112221121212212111211121112221221221211222121111212212121212222111111111111111111111111", "positions_angstrom": [[6.578, 3.614, 13.578], [2.206, 10.457, 11.366], [3.601, 3.918, 14.862], [4.388, 4.452, 6.304], [2.408, 7.707, 11.826], [7.135, 4.186, 6.237], [0.88, 0.901, 14.023], [8.097, 5.47, 6.612], [5.978, 2.854, 12.248], [2.338, 1.19, 6.048], [6.343, 1.396, 10.037], [5.652, 2.505, 7.681], [5.515, 7.333, 9.876], [6.922, 6.52, 10.136], [8.656, 3.536, 11.648], [0.326, 8.301, 8.673], [8.204, 9.3, 11.56], [5.387, 7.601, 8.282], [7.51, 8.94, 7.215], [6.35, 0.19, 12.381], [3.256, 5.508, 12.855], [2.685, 3.723, 8.016], [7.8, 0.941, 7.806], [1.134, 3.756, 10.945], [9.202, 10.196, 5.66], [6.693, 1.547, 11.593], [0.176, 9.542, 5.991], [2.975, 6.225, 11.446], [9.549, 5.746, 5.911], [2.867, 1.432, 11.516], [9.036, 6.837, 12.133], [5.148, 8.707, 6.02], [6.307, 1.23, 8.453], [0.181, 9.492, 7.605], [1.662, 8.971, 11.172], [4.082, 6.641, 15.02], [9.568, 8.049, 9.669], [4.254, 6.478, 10.473], [7.345, 5.179, 9.332], [5.132, 10.328, 6.276], [8.056, 4.105, 13.038], [1.743, 5.409, 6.076], [5.978, 4.854, 8.518], [1.905, 5.176, 10.746], [0.517, 6.892, 7.883], [3.292, 1.833, 9.962], [3.134, 5.458, 14.469], [0.481, 6.482, 6.309], [0.49, 7.967, 5.523], [2.345, 2.781, 5.591], [3.814, 0.568, 5.731], [5.695, 8.759, 10.64], [1.601, 8.661, 9.589], [10.181, 3.96, 11.585], [2.765, 4.144, 6.446], [6.256, 7.944, 6.951], [7.837, 4.04, 10.362], [9.785, 3.334, 19.941], [8.501, 5.274, 8.188], [3.705, 1.374, 12.878], [6.557, 0.323, 5.613], [7.849, 10.387, 6.544], [6.587, 9.112, 11.964], [0.148, 9.012, 11.827], [1.267, 0.123, 5.419], [0.957, 2.866, 9.592], [5.297, 0.058, 7.902], [2.272, 2.344, 8.761], [1.971, 1.234, 7.632], [5.749, 4.013, 7.127], [7.004, 6.656, 6.332], [9.317, 8.116, 11.273], [10.066, 2.226, 24.146], [4.975, 7.204, 20.118], [7.262, 3.979, 21.006], [3.246, 7.66, 19.143], [0.806, 9.278, 15.908], [3.668, 3.975, 24.573], [2.226, 7.474, 23.051], [4.817, 5.723, 24.139], [3.206, 3.848, 19.093], [9.957, 0.452, 19.887], [4.23, 1.87, 19.776], [10.064, 5.726, 24.155], [6.066, 5.724, 22.554], [6.108, 0.473, 24.52], [0.809, 2.176, 20.401], [4.404, 9.605, 19.549], [8.917, 7.477, 24.581], [2.716, 1.081, 16.049], [8.92, 0.482, 24.581], [1.913, 0.494, 20.964], [8.918, 3.974, 24.576], [4.815, 9.221, 24.145], [5.358, 3.927, 16.192], [0.816, 9.219, 22.569], [7.326, 9.174, 18.86], [2.489, 2.035, 14.391], [0.838, 3.137, 15.343], [0.859, 3.977, 24.519], [8.842, 1.307, 14.948], [7.741, 5.669, 18.942], [2.863, 5.753, 18.637], [3.344, 9.222, 22.757], [4.235, 3.025, 17.455], [4.938, 4.285, 20.035], [6.295, 5.695, 20.477], [8.595, 2.227, 22.757], [0.86, 0.476, 24.519], [7.481, 7.476, 23.048], [10.252, 4.626, 17.382], [3.668, 7.474, 24.572], [10.067, 9.225, 24.156], [8.654, 3.857, 18.495], [8.594, 9.228, 22.77], [3.34, 5.724, 22.756], [8.258, 0.546, 18.87], [0.823, 2.225, 22.564], [9.141, 2.033, 17.43], [1.94, 9.293, 18.669], [0.814, 5.729, 22.568], [3.347, 2.223, 22.763], [6.109, 3.981, 24.52], [5.94, 2.41, 20.5], [3.669, 0.472, 24.576], [8.522, 7.54, 18.851], [6.991, 0.46, 20.758], [7.326, 3.634, 16.749], [4.328, 8.211, 17.321], [7.482, 0.477, 23.053], [2.194, 7.771, 20.857], [8.593, 5.727, 22.766], [6.108, 7.47, 24.515], [0.894, 9.297, 20.393], [7.479, 3.977, 23.048], [6.002, 9.073, 20.455], [4.815, 2.224, 24.152], [2.128, 3.679, 20.802], [6.069, 2.23, 22.569], [7.381, 7.473, 20.876], [0.858, 7.476, 24.529], [6.069, 9.22, 22.562], [2.23, 3.974, 23.047], [2.232, 0.473, 23.048], [9.479, 7.32, 17.052], [6.423, 8.028, 13.08], [7.268, 2.322, 19.024], [1.886, 2.714, 11.97], [7.821, 6.68, 14.008], [1.682, 5.706, 15.161], [8.352, 1.881, 11.758], [6.406, 2.506, 14.78], [9.968, 7.992, 19.931], [6.671, 7.562, 15.876], [7.737, 1.92, 16.11], [5.361, 5.632, 17.21], [0.486, 1.084, 16.499], [9.027, 8.777, 14.561], [6.09, 4.967, 14.282], [9.575, 0.077, 13.295], [9.768, 8.772, 16.161], [0.286, 4.741, 15.761], [6.884, 0.761, 16.863], [5.143, 7.113, 16.346], [9.292, 10.014, 17.269], [9.492, 5.265, 14.902], [3.41, 0.588, 18.259], [1.706, 2.112, 18.539]]}, "structure_after_r2SCAN": {"cell_angstrom": [10.5, 10.5, 30.0], "elements": "Si O O O O O O Si O Si O O Si O Si Si O O O O O O O Si O Si Si Si O Si O O Si O Si O O O Si Si O O O O O O Si Si O O O O O O Si Si O O O O O Si Si O O O O Si O Si O Si Hf O O Hf O O Hf Hf Hf O O Hf O O Hf O O O O O O Hf Hf O O Hf O O O O O O O O Hf O O Hf O O Hf Hf O O Hf O O O O O O Hf O Hf O O O Hf O O O Hf Hf Hf Hf O O O O O Hf Hf O O O O Y O O O O O V O Y O O Y V V O V O O Y O", "tags": "111010101010111010011001010101100011111010010110000111001101001101000001211112221112221121212212111211121112221221221211222121111212212121212222111111111111111111111111", "positions_angstrom": [[6.622, 3.688, 13.55], [2.258, 10.48, 11.357], [3.68, 4.016, 14.846], [4.388, 4.452, 6.304], [2.402, 7.727, 11.803], [7.135, 4.186, 6.237], [0.982, 0.99, 13.999], [8.097, 5.47, 6.612], [6.015, 2.914, 12.229], [2.338, 1.19, 6.048], [6.348, 1.418, 10.031], [5.652, 2.505, 7.681], [5.524, 7.36, 9.881], [6.924, 6.533, 10.13], [8.675, 3.558, 11.624], [0.326, 8.301, 8.673], [8.215, 9.368, 11.51], [5.387, 7.601, 8.282], [7.51, 8.94, 7.215], [6.344, 0.232, 12.362], [3.253, 5.516, 12.81], [2.685, 3.723, 8.016], [7.8, 0.941, 7.806], [1.144, 3.784, 10.905], [9.202, 10.196, 5.66], [6.704, 1.588, 11.588], [0.176, 9.542, 5.991], [2.971, 6.249, 11.414], [9.549, 5.746, 5.911], [2.889, 1.471, 11.507], [9.08, 6.914, 12.133], [5.148, 8.707, 6.02], [6.307, 1.23, 8.453], [0.181, 9.492, 7.605], [1.684, 9.008, 11.154], [4.133, 6.751, 14.921], [9.568, 8.074, 9.66], [4.26, 6.509, 10.461], [7.341, 5.19, 9.33], [5.132, 10.328, 6.276], [8.108, 4.13, 13.016], [1.743, 5.409, 6.076], [5.978, 4.854, 8.518], [1.912, 5.205, 10.69], [0.517, 6.892, 7.883], [3.304, 1.855, 9.945], [3.193, 5.536, 14.429], [0.481, 6.482, 6.309], [0.49, 7.967, 5.523], [2.345, 2.781, 5.591], [3.814, 0.568, 5.731], [5.711, 8.796, 10.617], [1.608, 8.679, 9.572], [10.192, 3.997, 11.534], [2.765, 4.144, 6.446], [6.256, 7.944, 6.951], [7.836, 4.05, 10.346], [9.938, 3.459, 19.888], [8.501, 5.274, 8.188], [3.761, 1.457, 12.839], [6.557, 0.323, 5.613], [7.849, 10.387, 6.544], [6.61, 9.165, 11.938], [0.166, 9.09, 11.784], [1.267, 0.123, 5.419], [0.948, 2.865, 9.569], [5.297, 0.058, 7.902], [2.272, 2.344, 8.761], [1.971, 1.234, 7.632], [5.749, 4.013, 7.127], [7.004, 6.656, 6.332], [9.333, 8.19, 11.266], [10.255, 2.384, 24.092], [5.151, 7.365, 20.052], [7.442, 4.138, 20.932], [3.406, 7.817, 19.092], [0.93, 9.36, 15.86], [3.857, 4.133, 24.518], [2.415, 7.632, 22.996], [5.006, 5.881, 24.084], [3.364, 4.009, 19.059], [10.127, 0.593, 19.804], [4.384, 2.035, 19.754], [10.254, 5.883, 24.1], [6.255, 5.882, 22.499], [6.297, 0.631, 24.466], [0.973, 2.319, 20.363], [4.596, 9.751, 19.47], [9.106, 7.635, 24.527], [2.845, 1.173, 16.027], [9.109, 0.64, 24.526], [2.095, 0.644, 20.896], [9.107, 4.132, 24.522], [5.004, 9.379, 24.09], [5.468, 4.052, 16.16], [1.005, 9.377, 22.515], [7.503, 9.319, 18.816], [2.575, 2.122, 14.393], [0.936, 3.206, 15.354], [1.048, 4.135, 24.464], [8.903, 1.455, 14.877], [7.877, 5.822, 18.877], [3.03, 5.909, 18.592], [3.533, 9.38, 22.702], [4.364, 3.144, 17.419], [5.106, 4.441, 19.976], [6.453, 5.849, 20.43], [8.784, 2.385, 22.702], [1.049, 0.634, 24.465], [7.67, 7.634, 22.993], [10.359, 4.773, 17.343], [3.857, 7.632, 24.517], [10.256, 9.383, 24.102], [8.763, 3.998, 18.496], [8.784, 9.386, 22.715], [3.529, 5.882, 22.701], [8.4, 0.694, 18.836], [1.012, 2.382, 22.509], [9.265, 2.186, 17.379], [2.099, 9.453, 18.612], [1.003, 5.886, 22.513], [3.536, 2.381, 22.708], [6.298, 4.138, 24.465], [6.094, 2.574, 20.464], [3.858, 0.63, 24.521], [8.678, 7.684, 18.844], [7.164, 0.613, 20.701], [7.439, 3.78, 16.708], [4.425, 8.355, 17.223], [7.672, 0.635, 22.998], [2.38, 7.939, 20.798], [8.782, 5.885, 22.712], [6.297, 7.628, 24.461], [1.062, 9.452, 20.345], [7.668, 4.135, 22.993], [6.173, 9.224, 20.405], [5.004, 2.382, 24.097], [2.288, 3.83, 20.739], [6.258, 2.388, 22.514], [7.562, 7.625, 20.812], [1.048, 7.634, 24.474], [6.258, 9.378, 22.508], [2.419, 4.131, 22.992], [2.421, 0.631, 22.994], [9.558, 7.463, 16.998], [6.47, 8.067, 13.038], [7.407, 2.466, 18.977], [1.898, 2.752, 11.929], [7.892, 6.775, 14.014], [1.736, 5.793, 15.108], [8.367, 1.906, 11.727], [6.464, 2.608, 14.771], [10.169, 8.107, 19.865], [6.737, 7.721, 15.779], [7.867, 2.068, 16.095], [5.455, 5.789, 17.109], [0.644, 1.183, 16.58], [9.126, 8.898, 14.513], [6.147, 5.065, 14.215], [9.676, 0.19, 13.294], [9.88, 8.903, 16.11], [0.359, 4.822, 15.721], [7.018, 0.905, 16.852], [5.208, 7.256, 16.237], [9.428, 10.176, 17.196], [9.556, 5.314, 14.852], [3.576, 0.746, 18.245], [1.837, 2.241, 18.484]]}, "run_times": ["melt and quench of 2 cells with the learned potential PET-MAD, 64 runs (168 atoms): 2,280 to 5,525 s each on 4 vCPUs (AMD EPYC, Intel Xeon).", "r²SCAN relaxation, 128 runs (168 atoms): 89 to 735 s each on 16 vCPUs (AMD EPYC, Intel Xeon).", "HSE06 single point, 4 runs (168 atoms): 454 to 712 s each on 16 vCPUs (AMD EPYC)."]}